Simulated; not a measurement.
{"material": "P4₂/mnm Ti₂N(110) on Cmcm ZrSi₂(001)", "family": "joints between two conductors", "design": {"substrate": "ZrSi2", "film": "Ti2N", "fit": 1}, "method": "One abrupt interface between two stoichiometric slabs in vacuum, at 0 K, with the film strained to the substrate. Indices are on the axes of each space group's standard setting. Each crystal was relaxed beforehand in r²SCAN+rVV10 in VASP. The learned potential PET-MAD ranked its faces and endings, and with D3 chose the arrangement, and but for magnetic metals and some other magnets set the film's thinning and inner displacements and each slab's far face, which DFT holds as they are. r²SCAN+rVV10 in our DFT code (PAW, 480 eV, dipole correction) relaxed up to 6 Å on each side of the interface, and the same atoms of each slab alone, for up to three pairs of endings. The values are those of the pair with the highest work of separation less the cost of its two cuts, which is the potential's less what the bare slabs gain in DFT.", "check_against_measurements": {"summary": "The works were compared with published values for 30 pairs. The 6 pairs of solid elements, whose values rest on estimated surface energies, were 0.27 J/m² off (root mean square), but the 24 of a metal on a carbide, nitride or boride, mostly measured as liquid drops and then raised by 28% (the median by which the solid metals' calculated surface energies exceed their liquids' measured surface tensions), were 1.3 J/m² too high on average, and their differences hardly beat predicting none (1.15 against 1.26 J/m²). The work functions of 41 faces, nearly all of elements, were 0.31 eV off, and 0.11 eV too low on average. Works between other compounds, and the distance, are unchecked. About a fifth of the library was added after this comparison: most of its magnets, ordered alloys and semimetals, every crystal of over 24 atoms, and those with Pr, Nd or a noble gas.", "properties": {"work of separation": {"bar": "missed, with an error in a change of 1.18 J/m², against a bar of 0.45 and 1.44 for predicting no change", "least_change_taken_as_resolved": "1.45 J/m²"}, "contact potential": {"bar": "missed, with an error in a change of 0.41 eV, against a bar of 0.30 and 0.82 for predicting no change", "least_change_taken_as_resolved": "0.45 eV"}}}, "warnings": ["Nothing tests whether the two crystals would react, or whether this interface could be grown. Other faces, endings or oxygen contents can give very different values."], "substrate": {"formula": "ZrSi2", "space_group": "Cmcm", "lattice_lengths_A": [3.682, 14.811, 3.664], "face": "(001)", "cells_in_the_ending": 1, "outer_planes_before_relaxing": "ZrSi₂, ZrSi₂ at 1.8 Å", "bare_work_function_eV": 4.44}, "film": {"formula": "Ti2N", "space_group": "P4_2/mnm", "lattice_lengths_A": [4.933, 4.933, 3.024], "face": "(110)", "cells_in_the_ending": 1, "outer_planes_before_relaxing": "Ti, Ti at 0.7 Å, Ti₂N₂ at 2.1 Å", "note": "The lattice lengths are the unstrained crystal's, and the bare levels the strained film's.", "bare_work_function_eV": 3.49}, "fit": "4 cells of Ti₂N(110) on 3 of ZrSi₂(001), with [1-1-1] along [1-10], in 81.8 Å² and 159 atoms; the film is strained by +0.5% and −3.5% in the plane and +1.0% along its normal", "values": {"work_of_separation_J_per_m2": 3.82, "shortest_distance_across_A": 2.41, "contact_potential_eV": -0.95}, "standard_errors": {}, "definitions": {"work_of_separation_J_per_m2": "The energy to part the interface into two relaxed slabs, with the film still strained.", "shortest_distance_across_A": "The shortest distance between an atom of the substrate and one of the film.", "contact_potential_eV": "The film's work function less the substrate's, on the bare faces that join."}, "search": ["the learned potential PET-MAD, with D3's dispersion, relaxed 30 placings of 3 pairs of endings, and has a work of separation of 4.37 J/m² for this one", "ZrSi₂ ends, before relaxing and in one cell of its face, in ZrSi₂, ZrSi₂ at 1.8 Å", "Ti₂N ends, before relaxing and in one cell of its face, in Ti, Ti at 0.7 Å, Ti₂N₂ at 2.1 Å"], "other_endings": ["in the same DFT with Ti₂N ending in Ti, Ti₂N₂ at 1.4 Å, Ti at 2.8 Å, which ranks 0.86 J/m² behind: contact potential −0.76 eV and work of separation 2.88 J/m² (its joined cell's furthest atom, of Si, moved 0.61 Å)"], "bonding": "shortest distance across 2.41 Å (Ti–Si, the film's atom first); contacts within 1.17 times their covalent radii and 0.7 Å of both atoms' shortest: Ti–Si 24.4 per nm² at 2.41–2.87 Å, Ti–Zr 9.8 per nm² at 2.72–3.16 Å", "structure": {"cell_A": [[-1.841, 7.406, 0.0], [-11.046, 0.0, 0.0], [0.0, 0.0, 38.4]], "symbols": "Zr Si Si Zr Si Si Zr Si Si Zr Si Si Zr Si Si Zr Si Si Zr Si Si Zr Si Si Zr Si Si Zr Si Si Zr Si Si Zr Si Si Zr Si Si Zr Si Si Zr Si Si Zr Si Si Zr Si Si Zr Si Si Zr Si Si Zr Si Si Zr Si Si Ti Ti N N Ti Ti Ti Ti N N Ti Ti Ti Ti N N Ti Ti Ti Ti N N Ti Ti Ti Ti N N Ti Ti Ti Ti N N Ti Ti Ti Ti N N Ti Ti Ti Ti N N Ti Ti Ti Ti N N Ti Ti Ti Ti N N Ti Ti Ti Ti N N Ti Ti Ti Ti N N Ti Ti Ti Ti N N Ti Ti Ti Ti N N Ti Ti Ti Ti N N Ti Ti Ti Ti N N Ti Ti", "substrate_atoms": 63, "positions_from_the_learned_potential_A": [[-3.68, 1.54, 6.75], [-3.68, 6.88, 6.51], [-5.52, 3.62, 6.82], [-5.52, 5.86, 8.43], [-5.52, 0.73, 8.51], [-3.68, 3.7, 8.47], [-3.68, 1.57, 10.35], [-3.68, 6.6, 10.32], [-5.52, 3.71, 10.37], [-5.52, 5.84, 12.16], [-5.52, 0.77, 12.16], [-3.68, 3.7, 12.16], [-3.64, 1.58, 13.96], [-3.64, 6.66, 14.01], [-5.55, 3.71, 13.97], [-5.47, 5.89, 15.78], [-5.52, 0.8, 15.62], [-3.69, 3.77, 15.78], [-3.88, 1.67, 17.43], [-3.79, 7.03, 18.05], [-5.64, 3.78, 17.55], [-11.04, 1.54, 6.75], [-11.04, 6.88, 6.51], [-1.84, 3.62, 6.82], [-1.84, 5.86, 8.43], [-1.84, 0.73, 8.51], [-11.04, 3.7, 8.47], [-11.05, 1.57, 10.35], [-11.05, 6.6, 10.32], [-1.84, 3.71, 10.37], [-1.84, 5.84, 12.16], [-1.84, 0.77, 12.16], [-11.05, 3.7, 12.16], [-11.04, 1.56, 14.01], [-11.07, 6.59, 14.01], [-1.81, 3.74, 14.05], [-1.84, 5.89, 16.02], [-1.84, 0.75, 15.87], [-11.1, 3.71, 15.82], [-10.91, 1.57, 17.57], [-10.93, 6.78, 18.07], [-2.14, 3.78, 17.8], [-7.36, 1.54, 6.75], [-7.36, 6.88, 6.51], [-9.2, 3.62, 6.82], [-9.2, 5.86, 8.43], [-9.2, 0.73, 8.51], [-7.36, 3.7, 8.47], [-7.36, 1.57, 10.35], [-7.36, 6.6, 10.32], [-9.2, 3.71, 10.37], [-9.21, 5.84, 12.16], [-9.21, 0.77, 12.16], [-7.36, 3.7, 12.16], [-7.4, 1.55, 13.95], [-7.38, 6.56, 13.97], [-9.23, 3.7, 14.03], [-9.26, 5.76, 15.89], [-9.16, 0.64, 15.85], [-7.35, 3.7, 15.78], [-7.23, 1.43, 17.46], [-7.34, 6.75, 17.42], [-8.7, 3.49, 18.36], [-10.93, 6.48, 31.67], [-8.51, 3.18, 31.67], [-6.5, 2.98, 31.89], [-9.72, 4.83, 31.68], [-8.57, 5.76, 30.37], [-6.5, 2.98, 29.71], [-8.87, 3.71, 28.26], [-10.57, 5.96, 28.26], [-8.57, 5.76, 28.29], [-7.65, 2.06, 28.27], [-6.5, 2.99, 26.86], [-8.57, 5.76, 26.21], [-10.94, 6.49, 24.77], [-8.5, 3.19, 24.78], [-6.5, 2.99, 24.78], [-9.72, 4.84, 24.77], [-8.58, 5.77, 23.36], [-6.48, 2.97, 22.69], [-8.89, 3.75, 21.21], [-10.6, 5.98, 21.32], [-8.58, 5.78, 21.31], [-7.65, 2.08, 21.26], [-6.5, 3.03, 19.85], [-8.75, 5.97, 19.26], [-2.19, 4.63, 31.67], [-10.81, 1.33, 31.67], [-8.8, 1.13, 31.89], [-0.98, 2.98, 31.68], [-10.87, 3.91, 30.37], [-8.8, 1.13, 29.71], [-11.17, 1.86, 28.26], [-1.83, 4.11, 28.26], [-10.87, 3.91, 28.29], [-9.95, 0.21, 28.27], [-8.8, 1.13, 26.86], [-10.87, 3.91, 26.21], [-2.2, 4.64, 24.77], [-10.8, 1.33, 24.78], [-8.8, 1.14, 24.78], [-0.98, 2.99, 24.77], [-10.87, 3.92, 23.34], [-8.81, 1.17, 22.7], [-11.15, 1.9, 21.28], [-1.83, 4.09, 21.31], [-10.89, 3.95, 21.21], [-9.98, 0.22, 21.23], [-8.82, 1.21, 19.88], [-11.03, 4.26, 19.06], [-4.49, 2.78, 31.67], [-3.9, 6.89, 31.67], [-1.9, 6.68, 31.89], [-3.28, 1.13, 31.68], [-2.12, 2.06, 30.37], [-1.9, 6.68, 29.71], [-2.43, 0.01, 28.26], [-4.13, 2.26, 28.26], [-2.13, 2.06, 28.29], [-3.05, 5.76, 28.27], [-1.9, 6.69, 26.86], [-2.13, 2.06, 26.21], [-4.5, 2.79, 24.77], [-3.9, 6.89, 24.78], [-1.9, 6.69, 24.78], [-3.28, 1.14, 24.77], [-2.13, 2.07, 23.38], [-1.89, 6.67, 22.69], [-4.23, 7.35, 21.42], [-4.12, 2.18, 21.26], [-2.12, 2.03, 21.39], [-3.03, 5.72, 21.2], [-1.9, 6.68, 19.76], [-1.99, 1.88, 19.42], [-6.79, 0.92, 31.67], [-6.2, 5.04, 31.67], [-4.2, 4.83, 31.89], [-7.42, 6.68, 31.68], [-4.42, 0.2, 30.37], [-4.2, 4.83, 29.71], [-6.57, 5.56, 28.26], [-6.43, 0.41, 28.26], [-4.43, 0.21, 28.29], [-5.35, 3.91, 28.27], [-4.2, 4.84, 26.86], [-4.43, 0.21, 26.21], [-6.8, 0.94, 24.77], [-6.2, 5.04, 24.78], [-4.2, 4.84, 24.78], [-7.42, 6.69, 24.77], [-4.44, 0.21, 23.38], [-4.17, 4.79, 22.69], [-6.58, 5.52, 21.4], [-6.41, 0.41, 21.31], [-4.42, 0.16, 21.35], [-5.3, 3.89, 21.21], [-4.17, 4.77, 19.72], [-5.99, 7.08, 19.38]], "relaxed_positions_A": [[-3.68, 1.54, 6.75], [-3.68, 6.88, 6.51], [-5.52, 3.62, 6.82], [-5.52, 5.86, 8.43], [-5.52, 0.73, 8.51], [-3.68, 3.7, 8.47], [-3.68, 1.57, 10.35], [-3.68, 6.6, 10.32], [-5.52, 3.71, 10.37], [-5.52, 5.84, 12.16], [-5.52, 0.77, 12.16], [-3.68, 3.7, 12.16], [-3.65, 1.58, 13.98], [-3.65, 6.66, 14.02], [-5.55, 3.71, 14.01], [-5.49, 5.91, 15.81], [-5.53, 0.76, 15.67], [-3.69, 3.8, 15.84], [-3.9, 1.71, 17.49], [-3.81, 7.0, 18.01], [-5.66, 3.81, 17.63], [-11.04, 1.54, 6.75], [-11.04, 6.88, 6.51], [-1.84, 3.62, 6.82], [-1.84, 5.86, 8.43], [-1.84, 0.73, 8.51], [-11.04, 3.7, 8.47], [-11.05, 1.57, 10.35], [-11.05, 6.6, 10.32], [-1.84, 3.71, 10.37], [-1.84, 5.84, 12.16], [-1.84, 0.77, 12.16], [-11.05, 3.7, 12.16], [-11.04, 1.54, 14.02], [-11.07, 6.6, 14.02], [-1.81, 3.73, 14.09], [-1.84, 5.89, 16.03], [-1.84, 0.75, 15.89], [-11.06, 3.7, 15.88], [-10.91, 1.52, 17.62], [-10.94, 6.74, 18.08], [-2.3, 3.95, 18.09], [-7.36, 1.54, 6.75], [-7.36, 6.88, 6.51], [-9.2, 3.62, 6.82], [-9.2, 5.86, 8.43], [-9.2, 0.73, 8.51], [-7.36, 3.7, 8.47], [-7.36, 1.57, 10.35], [-7.36, 6.6, 10.32], [-9.2, 3.71, 10.37], [-9.21, 5.84, 12.16], [-9.21, 0.77, 12.16], [-7.36, 3.7, 12.16], [-7.38, 1.55, 13.96], [-7.37, 6.57, 13.97], [-9.24, 3.69, 14.07], [-9.25, 5.81, 15.88], [-9.17, 0.65, 15.87], [-7.36, 3.7, 15.83], [-7.24, 1.43, 17.5], [-7.35, 6.71, 17.48], [-8.7, 3.44, 18.49], [-10.97, 6.45, 31.74], [-8.54, 3.16, 31.74], [-6.54, 2.95, 31.96], [-9.76, 4.8, 31.75], [-8.61, 5.73, 30.44], [-6.54, 2.95, 29.78], [-8.91, 3.68, 28.33], [-10.61, 5.93, 28.33], [-8.61, 5.73, 28.36], [-7.69, 2.03, 28.34], [-6.54, 2.96, 26.93], [-8.61, 5.74, 26.28], [-10.98, 6.46, 24.84], [-8.54, 3.16, 24.84], [-6.54, 2.96, 24.84], [-9.76, 4.81, 24.84], [-8.63, 5.75, 23.42], [-6.52, 2.94, 22.76], [-8.93, 3.72, 21.28], [-10.64, 5.95, 21.35], [-8.61, 5.74, 21.36], [-7.68, 2.04, 21.33], [-6.51, 2.95, 19.92], [-8.76, 5.92, 19.31], [-2.23, 4.6, 31.74], [-10.85, 1.31, 31.74], [-8.84, 1.1, 31.96], [-1.01, 2.95, 31.75], [-10.91, 3.88, 30.44], [-8.84, 1.1, 29.78], [-11.21, 1.83, 28.33], [-1.87, 4.08, 28.33], [-10.91, 3.88, 28.36], [-9.99, 0.18, 28.34], [-8.84, 1.11, 26.93], [-10.91, 3.88, 26.28], [-2.24, 4.61, 24.84], [-10.84, 1.31, 24.84], [-8.84, 1.11, 24.84], [-1.02, 2.96, 24.84], [-10.92, 3.9, 23.39], [-8.84, 1.12, 22.77], [-11.18, 1.86, 21.35], [-1.87, 4.07, 21.31], [-10.92, 3.91, 21.25], [-10.02, 0.17, 21.29], [-8.87, 1.16, 19.92], [-11.02, 4.24, 19.06], [-4.53, 2.75, 31.74], [-3.94, 6.86, 31.74], [-1.94, 6.66, 31.96], [-3.32, 1.1, 31.75], [-2.16, 2.03, 30.44], [-1.93, 6.66, 29.78], [-2.46, -0.02, 28.33], [-4.17, 2.23, 28.33], [-2.17, 2.03, 28.36], [-3.09, 5.73, 28.34], [-1.94, 6.66, 26.93], [-2.17, 2.03, 26.28], [-4.54, 2.76, 24.84], [-3.94, 6.86, 24.84], [-1.94, 6.66, 24.84], [-3.32, 1.11, 24.84], [-2.17, 2.05, 23.44], [-1.91, 6.63, 22.76], [-4.27, 7.35, 21.51], [-4.15, 2.17, 21.34], [-2.14, 2.02, 21.42], [-3.08, 5.7, 21.28], [-1.97, 6.65, 19.8], [-2.02, 1.82, 19.45], [-6.83, 0.9, 31.74], [-6.24, 5.01, 31.74], [-4.24, 4.81, 31.96], [-7.46, 6.65, 31.75], [-4.46, 0.18, 30.44], [-4.24, 4.81, 29.78], [-6.61, 5.53, 28.33], [-6.47, 0.38, 28.33], [-4.47, 0.18, 28.36], [-5.39, 3.88, 28.34], [-4.24, 4.81, 26.93], [-4.47, 0.18, 26.28], [-6.84, 0.91, 24.84], [-6.24, 5.01, 24.84], [-4.24, 4.81, 24.84], [-7.46, 6.66, 24.84], [-4.48, 0.2, 23.45], [-4.21, 4.77, 22.76], [-6.6, 5.52, 21.44], [-6.46, 0.38, 21.36], [-4.45, 0.14, 21.41], [-5.35, 3.86, 21.29], [-4.29, 4.82, 19.82], [-6.0, 7.18, 19.41]], "largest_force_eV_per_A": 0.031}, "run_times": ["structure search with the learned potential PET-MAD and D3 (159 atoms): 222 s on 16 vCPUs (AMD EPYC).", "r²SCAN+rVV10 relaxation of a slab in our DFT code, 5 runs (63 to 159 atoms): 61 to 646 s each on 16 vCPUs (AMD EPYC, Intel Xeon).", "r²SCAN+rVV10 single point of a slab in our DFT code, 5 runs (63 to 159 atoms): 22 to 883 s each on 16 vCPUs (AMD EPYC, Intel Xeon)."]}